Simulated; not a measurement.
{"formula": "CuAu6Zn8", "space_group": "R-3", "property": "plasma frequency and Fermi velocity", "method": {"name": "r²SCAN", "program": "The DFT code and BoltzTraP2 26.3.1", "known_error": "In our tests on 28 metals, its plasma frequencies missed the measured ones by 13% in the median and were mostly too high, most of all in the magnets Fe and FeSn, at 1.7 and 2.6 times the measured."}, "notes": ["BoltzTraP2 interpolated the bands from 9900 irreducible k-points. The sums over the Fermi surface are at 300 K, without spin–orbit coupling. The plasma frequency is Drude's, unscreened. All electrons are taken to have one mean free path λ, which isn't calculated. Correlations that make electrons heavier are left out."], "values": {"plasma_frequency_eV": 6.63, "rms_fermi_velocity_1e5_m_per_s": 9.66, "resistivity_times_mean_free_path_1e-16_ohm_m2": 11.5, "lowest_plasma_frequency_eV": 6.5, "highest_plasma_frequency_eV": 6.88, "resistivity_times_mean_free_path_along_best_axis_1e-16_ohm_m2": 10.7, "resistivity_times_mean_free_path_along_worst_axis_1e-16_ohm_m2": 11.9}, "structure": {"cell": {"a": 7.444, "c": 15.995}, "sites": [["Cu", "3a", 0, 0, 0], ["Au", "18f", 0.0002, 0.3349, 0.6108], ["Zn", "6c", 0, 0, 0.3358], ["Zn", "18f", 0.0011, 0.3307, 0.1181]], "relaxed_in": "r²SCAN", "starting_structure": "a calculated one from the Alexandria database"}, "ground_state": {"method": "r²SCAN", "program": "dft", "energy_above_hull_meV_per_atom": 34, "magnetic_order": "none"}, "notes_on_the_results": {"notes": ["The plasma frequency is 6.50 eV in the ab plane and 6.88 along c, with a root mean square of 6.63. On their own k-mesh, these sums have 0.31 states per eV and atom at the Fermi level.", "The resistivity times λ is 11.9 × 10⁻¹⁶ Ω m² in the ab plane and 10.7 along c, with a harmonic mean of 11.5."]}, "run_times": {"this_property": ["r²SCAN single point with band energies, 24 runs (15 atoms, 162 k-points): from 9 s (bands at 56 k-points) to 3.2 min (bands at 990 k-points) on 16 vCPUs, summing to 30 min.", "BoltzTraP2, band interpolation and Boltzmann transport, 4 runs (15 atoms, 5 bands): from 8 s (56 irreducible k-points) to 23 s (1,150 irreducible k-points) on 4 vCPUs (AMD EPYC), summing to 57 s.", "BoltzTraP2, band interpolation and Boltzmann transport, 2 runs (15 atoms, 5 bands): 40 s (3,290 irreducible k-points) and 5.8 min (9,900 irreducible k-points) on 32 vCPUs.", "Together these used 11 vCPU-hours."]}}